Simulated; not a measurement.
{"reaction": "BH(NMe2)2 → BH(NMe2) + NMe2", "what": "Loss of NMe2 from bis(dimethylamino)borane as a radical, in the gas", "ligands": {"NMe2": "dimethylamido"}, "about": "Each species is calculated as one uncharged molecule in vacuum, in its lowest form found, whatever its form in a real solid, liquid or vapour. Molecules are chosen to fill series, and some have never been made.", "series": ["Loss of NMe2 from MH(NMe2)2 as a radical, in the gas", "Loss of X from BHX2 as a radical, in the gas", "Loss of NMe2 from B(NMe2)2Z as a radical, in the gas", "Loss of NMe2 from B(NMe2)ₙH₃₋ₙ as a radical, in the gas"], "method": {"program": "The DFT code, in Gaussian basis sets, with all electrons and scalar relativity (X2C).", "structures": "Shapes, conformers and spins were searched with the learned potential OrbMol-v2. The lowest few of each spin were then relaxed in PBE0-D3(BJ), which also gave the harmonic vibrations. That used x2c-TZVPPall on C and H, and the energies' basis on other atoms.", "energies": "Single points on those structures, each with a search for lower electronic states, in x2c-TZVPPall (quadruple zeta from K on) with added diffuse functions, and with no counterpoise correction. Open shells are unrestricted, and so is a singlet where that lowers it. Each species has the spin that is lowest in ωB97M-V, which is the main method. ωB97M(2) is a double hybrid.", "CCSD(T)": "On restricted Hartree–Fock orbitals, in x2c-TZVPPall, plus MP2's change on going to x2c-QZVPPall with added diffuse functions. Hf to Hg instead have cc-pwCVTZ-PP and cc-pwCVQZ-PP, with core potentials. The valence is correlated, with any shells just under it, and the rest is frozen. It isn't extrapolated to a complete basis.", "thermal_terms": "An ideal gas at 1 bar, of rigid rotors with PBE0-D3(BJ)'s unscaled harmonic vibrations. The entropy of modes under about 100 cm⁻¹ is damped by Grimme's formula. Only one conformer counts, so entropies and free energies of floppy molecules are rough. All the methods share these terms, and the spin–orbit shift.", "charges_and_bond_orders": "Intrinsic charges and spin populations come from the DFT code's own form of intrinsic atomic orbitals, and bond orders are Wiberg–Mayer indices in similar orbitals.", "spin_orbit_coupling": "Only degenerate radicals' first-order lowering is counted, from their PBE0 orbitals, or for a free atom from the DFT code's built-in PBE atom."}, "check_against_measurements": "This reaction counts as unchecked, as the check had too few cases like it. On 36 measured main-group bond enthalpies (nearly all to H, halogens or alkyls, and none of them to Ga or In), ωB97M-V is off by a mean of 10 kJ/mol (3.1%), and passes the marks that were set beforehand.", "check_of_the_search": "Of 139 random reactions that were searched again, with 2.5 times the effort and other random starts, 0 of 263 species and 2 of 32 saddles came out over 4 kJ/mol lower. The largest fall in a barrier was 41 kJ/mol (13%). The reaction enthalpies moved by a mean of 0.1 kJ/mol (0.04%). That leaves out 1 whose repeat hadn't ended.", "products_less_reactants": {"enthalpy_at_298_K_kJ_per_mol": {"ωB97M-V": 475.0, "PBE0-D3(BJ)": 453.2, "r²SCAN-D4": 432.2, "ωB97M(2)": 474.5, "CCSD(T)": 468.7}, "agreement": "The 5 values agree on its sign. They span 43 kJ/mol, or 9% of ωB97M-V's.", "its_parts_kJ_per_mol": {"ωB97M-V electronic energy": 494.0, "spin–orbit shift": 0.0, "PBE0-D3(BJ) zero-point energy": -22.9, "heating to 298 K": 3.9}, "PBE0-D3(BJ)_entropy_at_298_K_J_per_mol_K": 194, "ωB97M-V_Gibbs_energy_at_1_bar_kJ_per_mol": {"298 K": 417, "500 K": 377, "700 K": 338}, "D3(BJ)_dispersion's_part_of_PBE0's_value_kJ_per_mol": 10.7}, "the_broken_bond_in_PBE0-D3(BJ)": {"ligand": "NMe2", "distances_Å": {"B–N": 1.416}, "bond_order": 1.23, "relaxed_force_constant_N_per_m": 583, "ligand's_intrinsic_charge_e": -0.07, "ligand's_Bader_charge_e": -0.74, "electronic_energy_to_part_the_unrelaxed_fragments_kJ_per_mol": 489, "their_relaxation_afterwards_kJ_per_mol": {"the rest": -15, "the ligand": -3}}, "ceilings_on_the_rate": {"method": "A rough ceiling, as no path was searched: the equilibrium constant, times the rate at which the two products would rejoin if every collision of hard spheres 5 Å across did so, and at most kT/h. A barrier to rejoining, a change of spin or the need to line up makes the real rate lower, perhaps by powers of ten. It's the forward rate alone, in the high-pressure limit, so a small molecule at a reactor's pressure can be far slower, and a surface far faster. The rates aren't checked against measurements, and an error of 10 kJ/mol changes one 8-fold at 300 °C. The methods share their entropies, whose error can be tenfold too, and isn't in the spread.", "200 °C": {"log10_of_the_rate_per_s": {"ωB97M-V": -32.4, "PBE0-D3(BJ)": -30.0, "r²SCAN-D4": -27.6, "ωB97M(2)": -32.3, "CCSD(T)": -31.7}, "spread_across_methods_in_powers_of_ten": 4.7, "in_ωB97M-V": {"set_by": "the products' parting", "ΔH_kJ_per_mol": 475, "log10_of_the_prefactor_of_exp(−ΔH/RT)_per_s": 20.1}}, "300 °C": {"log10_of_the_rate_per_s": {"ωB97M-V": -23.2, "PBE0-D3(BJ)": -21.3, "r²SCAN-D4": -19.3, "ωB97M(2)": -23.2, "CCSD(T)": -22.7}, "spread_across_methods_in_powers_of_ten": 3.9, "in_ωB97M-V": {"set_by": "the products' parting", "ΔH_kJ_per_mol": 475, "log10_of_the_prefactor_of_exp(−ΔH/RT)_per_s": 20.0}}, "400 °C": {"log10_of_the_rate_per_s": {"ωB97M-V": -16.8, "PBE0-D3(BJ)": -15.1, "r²SCAN-D4": -13.5, "ωB97M(2)": -16.8, "CCSD(T)": -16.3}, "spread_across_methods_in_powers_of_ten": 3.3, "in_ωB97M-V": {"set_by": "the products' parting", "ΔH_kJ_per_mol": 474, "log10_of_the_prefactor_of_exp(−ΔH/RT)_per_s": 19.9}}}, "species": [{"species": "BH(NMe2)2", "name": "bis(dimethylamino)borane", "formula": "C4H13BN2", "spin": "singlet", "starts_relaxed": {"by the learned potential": 32, "by DFT, until clearly higher": 1}, "in_PBE0-D3(BJ)": {"bonds_to_the_centre": [{"ligand": "H", "count": 1, "distances_Å": {"B–H": 1.202}, "bond_order": 0.95, "relaxed_force_constant_N_per_m": 356, "ligand's_intrinsic_charge_e": -0.02}, {"ligand": "NMe2", "count": 2, "distances_Å": {"B–N": 1.416}, "bond_order": 1.23, "relaxed_force_constant_N_per_m": 583, "ligand's_intrinsic_charge_e": -0.07}], "angles_degrees": {"H–B–N": [116], "N–B–N": [127]}, "centre's_charge_e": {"intrinsic": 0.15, "Bader": 2.11}, "dipole_moment_D": 1.07, "highest_filled_level_eV": -5.86, "orbital_gap_eV": 5.67, "zero_point_energy_kJ_per_mol": 472.2, "entropy_at_298_K_J_per_mol_K": 385, "strongest_harmonic_infrared_bands_[cm⁻¹,km/mol]": [[1446, 131], [1584, 406], [2564, 141], [2994, 343], [3033, 154]], "atoms_Å": "B 0.000 0.000 0.000; H -0.012 0.776 0.917; C 0.027 -2.505 -0.504; N -0.247 -1.356 0.321; C -0.785 -1.712 1.610; H -0.885 -2.965 -0.908; H 0.680 -2.245 -1.333; H 0.538 -3.272 0.089; H -0.899 -0.821 2.225; H -0.125 -2.416 2.133; H -1.769 -2.191 1.519; C 0.782 1.882 -1.410; N 0.259 0.545 -1.281; C 0.014 -0.082 -2.554; H 0.874 2.342 -0.428; H 0.124 2.505 -2.029; H 1.773 1.885 -1.881; H -0.629 -0.952 -2.445; H -0.496 0.623 -3.221; H 0.938 -0.393 -3.060"}}, {"species": "BH(NMe2)", "name": "(dimethylamido)hydridoboron", "formula": "C2H7BN", "spin": "doublet", "⟨S²⟩_in_ωB97M-V": 0.753, "starts_relaxed": {"by the learned potential": 24, "by DFT, until clearly higher": 1}, "in_PBE0-D3(BJ)": {"bonds_to_the_centre": [{"ligand": "H", "count": 1, "distances_Å": {"B–H": 1.196}, "bond_order": 0.98, "relaxed_force_constant_N_per_m": 367, "ligand's_intrinsic_charge_e": 0.01}, {"ligand": "NMe2", "count": 1, "distances_Å": {"B–N": 1.373}, "bond_order": 1.47, "relaxed_force_constant_N_per_m": 705, "ligand's_intrinsic_charge_e": 0.03}], "angles_degrees": {"H–B–N": [125]}, "centre's_charge_e": {"intrinsic": -0.04, "Bader": 1.37}, "centre's_intrinsic_spin_population": 1.0, "dipole_moment_D": 2.38, "highest_filled_level_eV": -5.26, "orbital_gap_eV": 4.51, "zero_point_energy_kJ_per_mol": 246.6, "entropy_at_298_K_J_per_mol_K": 300, "strongest_harmonic_infrared_bands_[cm⁻¹,km/mol]": [[1235, 39], [1555, 50], [2612, 116], [3023, 104], [3075, 55]], "atoms_Å": "B 0.000 0.000 0.000; H -0.032 0.916 -0.769; C -1.084 -1.639 -1.527; N -0.476 -1.260 -0.264; C -0.420 -2.346 0.692; H -0.522 -2.453 -1.996; H -2.111 -1.984 -1.372; H -1.097 -0.785 -2.201; H 0.163 -3.182 0.294; H -1.426 -2.713 0.919; H 0.045 -1.997 1.612"}}, {"species": "NMe2", "name": "dimethylaminyl radical", "formula": "C2H6N", "smiles": "C[N]C", "spin": "doublet", "⟨S²⟩_in_ωB97M-V": 0.754}], "run_times": ["search over shapes, conformers and spins, with the learned potential OrbMol-v2, 3 runs (9 to 20 atoms): 11 to 49 s each on 4 vCPUs (AMD EPYC).", "PBE0-D3(BJ) relaxations and vibrations, in the DFT code (20 atoms): 73 s on 8 vCPUs (AMD EPYC).", "single points in four functionals, with PBE0's charges and bond orders, in the DFT code (20 atoms): 87 s on 8 vCPUs (AMD EPYC).", "PBE0-D3(BJ) relaxations and vibrations, in the DFT code, 2 runs (9 to 11 atoms): 16 to 64 s each on 4 vCPUs (AMD EPYC).", "single points in four functionals, with PBE0's charges and bond orders, in the DFT code, 2 runs (9 to 11 atoms): 31 to 63 s each on 4 vCPUs (AMD EPYC).", "CCSD(T) in a triple-zeta basis, and MP2 in a quadruple-zeta one, in the DFT code (20 atoms): 220 s on 16 vCPUs (AMD EPYC).", "CCSD(T) in a triple-zeta basis, and MP2 in a quadruple-zeta one, in the DFT code, 2 runs (9 to 11 atoms): 28 to 61 s each on 8 vCPUs (AMD EPYC).", "PBE0-D3(BJ) single points of the two unrelaxed fragments, in the DFT code (11 atoms): 8 s on 4 vCPUs (AMD EPYC)."]}